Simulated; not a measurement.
{"series": "H beside B on the Si site of Si in a stack of Si₃N₄ on Si(001), by its depth at interface 1, Si(001) under Si₃N₄", "what_changes": "its depth, and with it the local bonds and strain, which differ from site to site", "about": "These values are gathered from the members' own records, and the series may have further members that aren't given here. A pair of members is compared in the methods that have both. The methods disagree on it if two put it in opposite orders, each by more than any stated margin, and it's otherwise too close to tell if one is within that margin. Signs are counted likewise. A percentage is null where the mean size is within the margin. Agreement between methods doesn't show that they're right.", "quantities": [{"quantity": "the binding energy against the free atoms or radicals, in eV, with the Fermi level at mid-gap in Si", "methods_and_checks": ["Plane-wave PAW DFT, with waves that fade out about a cutoff of 510 eV and end at 561, the one k-point (¼, ¼, ¼) and 0.01 eV of Gaussian smearing. The meta-GGA r²SCAN and the screened hybrid HSE06 each relaxed all the atoms, at a fixed lattice. The learned potential PET-MAD proposed the forms. Each defect is in its lowest held charge, and a group such as OH is whole unless a note says otherwise. A layer's band edges are calculated apart, in the same functional on a k-mesh, and lined up by the potential at its inner atoms. They are the bulk material's, and lack a thin layer's confinement, though a monolayer's are those of the lone sheet. A crystal's have r²SCAN's shift from spin–orbit coupling, which nothing else has, and a glass's lie in the tails of its bands. Against 10 measured activation energies of H₂'s reaction with dangling bonds and of the H's loss, with zero-point terms, HSE06 was 0.35 eV off on average (16% of their size). That missed our marks, but beat predicting no change between like cases. The others' mean misses were: HISS 0.36 eV (17%), r²SCAN 0.39 eV (18%). At the Si and Ge of a channel, its barriers counted from H₂ in the gas were on average 0.33 eV too low (21%), and its energies to free an H atom 0.48 eV too high (18%). Some of the measured barriers count from H₂ dissolved in the oxide, which could move that first error by 0.1 eV (6%) either way. Those are all in Si, SiGe, SiC or SiO₂, and no other material's, passivant's or step's energy was checked. r²SCAN's anharmonic X–H stretches were on average 2.6% from 12 measured ones, some of them on free surfaces. That failed our check, as it did no better between like cases than predicting no change. Against 10 measured levels of dangling bonds at Si and SiC under SiO₂, HSE06 was 0.58 eV off on average (28% of the gap). That failed our check, as it did no better between like cases than predicting no change. On Si its +1/0 levels were on average 0.31 eV too low (28%), and its 0/−1 levels 0.13 eV too high (12%). On SiC those of a C adatom over a second-layer C, which may not be the measured centre, were 2.01 eV too high (62%). Against 46 measured levels of main-group defects in bulk crystals, placed in the middle of such stacks' channels, HSE06 gave a value for 43, and was 0.13 eV off on average (7% of the gap). That missed our marks, but beat predicting no change between like cases. Against 24 measured levels of transition metals placed likewise, HSE06 was 0.18 eV off on average (13% of the gap). That passed our check. Against 9 measured levels in insulators, which are less surely assigned, HSE06 gave a value for 7, and was 0.54 eV off on average (8% of the insulator's calculated gap), mostly too low. That missed our marks, but beat predicting no change between like cases. Against 36 measured valence offsets at insulators, HSE06 was 0.73 eV off on average (36% of their size), mostly too low. That missed our marks, but beat predicting no change between like cases. HSE06's isotropic hyperfine couplings were a median of 22% from 9 measured ones. That missed our marks, but beat predicting no change between like cases. For Si₃N₄ on Si(001), the HSE06 barrier for holes from Si into amorphous Si₃N₄, as a mean over its interfaces, is 0.43 eV (23%) under the median of 5 laboratories' measurements. For Si₃N₄ on Si(001), the HSE06 barrier for electrons from the valence edge of Si into amorphous Si₃N₄, as a mean over its interfaces, is 0.20 eV (6%) under one laboratory's measurement. At the nitride's K centre (a dangling bond on Si with three N behind it), HSE06 had the neutral's spin on that Si, as measured, at 6 of 6 sites, and the measured negative U at 2 of 6 sites (with no value at 1). The mean of its two levels was 1.22 eV too low (27% of the gap). This is no independent check. "], "members": [{"member": "at a depth of 0.7 Å (Si112, which was bonded to two N and two Si)", "note": "At mid-gap HSE06 has the charge −1 when bare, and 0 with the passivant. Bare: In HSE06 these atoms have left their sites in the clean stack, by up to 1.8 Å: in charge +1 and 0, Si110. The energies and levels of such a charge include that rearrangement. With the passivant: In HSE06 these atoms have left their sites in the clean stack, by up to 1.8 Å: in charge +2 and +1, Si110; in charge 0, −1 and −2, N219. The energies and levels of such a charge include that rearrangement.", "HSE06": 2.84, "HISS": 3.06, "r²SCAN": 2.81}, {"member": "at a depth of 3.8 Å (Si97, which was bonded to four Si)", "note": "At mid-gap HSE06 has the charge −1 when bare, and 0 with the passivant.", "HSE06": 2.32, "HISS": 2.43, "r²SCAN": 2.29}, {"member": "at a depth of 9.3 Å (Si55, which was bonded to four Si)", "note": "At mid-gap HSE06 has the charge −1 when bare, and 0 with the passivant.", "HSE06": 1.88, "HISS": 2.04, "r²SCAN": 1.91}], "agreement": {"margin": 0.05, "all methods": {"on_each_member's_sign": {"agree": 3, "disagree": 0}, "on_each_pair's_order": {"agree": 3, "disagree": 0}}, "HISS against HSE06": {"on_each_member's_sign": {"agree": 3, "disagree": 0}, "on_each_pair's_order": {"agree": 3, "disagree": 0}, "mean_difference": 0.163, "mean_absolute_difference_as_percent_of_the_mean_size": 7.0, "mean_absolute_difference_in_changes_between_members_as_percent_of_their_mean_size": 11.5}, "r²SCAN against HSE06": {"on_each_member's_sign": {"agree": 3, "disagree": 0}, "on_each_pair's_order": {"agree": 3, "disagree": 0}, "mean_difference": -0.01, "mean_absolute_difference_as_percent_of_the_mean_size": 1.3, "mean_absolute_difference_in_changes_between_members_as_percent_of_their_mean_size": 6.2}}}, {"quantity": "the energy that passivation takes up, in eV, with atoms exchanged with their elements and the Fermi level at mid-gap in Si", "methods_and_checks": ["Plane-wave PAW DFT, with waves that fade out about a cutoff of 510 eV and end at 561, the one k-point (¼, ¼, ¼) and 0.01 eV of Gaussian smearing. The meta-GGA r²SCAN and the screened hybrid HSE06 each relaxed all the atoms, at a fixed lattice. The learned potential PET-MAD proposed the forms. Each defect is in its lowest held charge, and a group such as OH is whole unless a note says otherwise. A layer's band edges are calculated apart, in the same functional on a k-mesh, and lined up by the potential at its inner atoms. They are the bulk material's, and lack a thin layer's confinement, though a monolayer's are those of the lone sheet. A crystal's have r²SCAN's shift from spin–orbit coupling, which nothing else has, and a glass's lie in the tails of its bands. Against 10 measured activation energies of H₂'s reaction with dangling bonds and of the H's loss, with zero-point terms, HSE06 was 0.35 eV off on average (16% of their size). That missed our marks, but beat predicting no change between like cases. The others' mean misses were: HISS 0.36 eV (17%), r²SCAN 0.39 eV (18%). At the Si and Ge of a channel, its barriers counted from H₂ in the gas were on average 0.33 eV too low (21%), and its energies to free an H atom 0.48 eV too high (18%). Some of the measured barriers count from H₂ dissolved in the oxide, which could move that first error by 0.1 eV (6%) either way. Those are all in Si, SiGe, SiC or SiO₂, and no other material's, passivant's or step's energy was checked. r²SCAN's anharmonic X–H stretches were on average 2.6% from 12 measured ones, some of them on free surfaces. That failed our check, as it did no better between like cases than predicting no change. Against 10 measured levels of dangling bonds at Si and SiC under SiO₂, HSE06 was 0.58 eV off on average (28% of the gap). That failed our check, as it did no better between like cases than predicting no change. On Si its +1/0 levels were on average 0.31 eV too low (28%), and its 0/−1 levels 0.13 eV too high (12%). On SiC those of a C adatom over a second-layer C, which may not be the measured centre, were 2.01 eV too high (62%). Against 46 measured levels of main-group defects in bulk crystals, placed in the middle of such stacks' channels, HSE06 gave a value for 43, and was 0.13 eV off on average (7% of the gap). That missed our marks, but beat predicting no change between like cases. Against 24 measured levels of transition metals placed likewise, HSE06 was 0.18 eV off on average (13% of the gap). That passed our check. Against 9 measured levels in insulators, which are less surely assigned, HSE06 gave a value for 7, and was 0.54 eV off on average (8% of the insulator's calculated gap), mostly too low. That missed our marks, but beat predicting no change between like cases. Against 36 measured valence offsets at insulators, HSE06 was 0.73 eV off on average (36% of their size), mostly too low. That missed our marks, but beat predicting no change between like cases. HSE06's isotropic hyperfine couplings were a median of 22% from 9 measured ones. That missed our marks, but beat predicting no change between like cases. For Si₃N₄ on Si(001), the HSE06 barrier for holes from Si into amorphous Si₃N₄, as a mean over its interfaces, is 0.43 eV (23%) under the median of 5 laboratories' measurements. For Si₃N₄ on Si(001), the HSE06 barrier for electrons from the valence edge of Si into amorphous Si₃N₄, as a mean over its interfaces, is 0.20 eV (6%) under one laboratory's measurement. At the nitride's K centre (a dangling bond on Si with three N behind it), HSE06 had the neutral's spin on that Si, as measured, at 6 of 6 sites, and the measured negative U at 2 of 6 sites (with no value at 1). The mean of its two levels was 1.22 eV too low (27% of the gap). This is no independent check. "], "members": [{"member": "at a depth of 0.7 Å (Si112, which was bonded to two N and two Si)", "note": "At mid-gap HSE06 has the charge −1 when bare, and 0 with the passivant. Bare: In HSE06 these atoms have left their sites in the clean stack, by up to 1.8 Å: in charge +1 and 0, Si110. The energies and levels of such a charge include that rearrangement. With the passivant: In HSE06 these atoms have left their sites in the clean stack, by up to 1.8 Å: in charge +2 and +1, Si110; in charge 0, −1 and −2, N219. The energies and levels of such a charge include that rearrangement.", "HSE06": -0.57, "HISS": -0.8, "r²SCAN": -0.48}, {"member": "at a depth of 3.8 Å (Si97, which was bonded to four Si)", "note": "At mid-gap HSE06 has the charge −1 when bare, and 0 with the passivant.", "HSE06": -0.06, "HISS": -0.17, "r²SCAN": 0.04}, {"member": "at a depth of 9.3 Å (Si55, which was bonded to four Si)", "note": "At mid-gap HSE06 has the charge −1 when bare, and 0 with the passivant.", "HSE06": 0.39, "HISS": 0.22, "r²SCAN": 0.43}], "agreement": {"margin": 0.05, "all methods": {"on_each_member's_sign": {"agree": 2, "disagree": 0, "too_close_to_tell": 1}, "on_each_pair's_order": {"agree": 3, "disagree": 0}}, "HISS against HSE06": {"on_each_member's_sign": {"agree": 3, "disagree": 0}, "on_each_pair's_order": {"agree": 3, "disagree": 0}, "mean_difference": -0.17, "mean_absolute_difference_as_percent_of_the_mean_size": 50.0, "mean_absolute_difference_in_changes_between_members_as_percent_of_their_mean_size": 12.5}, "r²SCAN against HSE06": {"on_each_member's_sign": {"agree": 2, "disagree": 0, "too_close_to_tell": 1}, "on_each_pair's_order": {"agree": 3, "disagree": 0}, "mean_difference": 0.0767, "mean_absolute_difference_as_percent_of_the_mean_size": 22.5, "mean_absolute_difference_in_changes_between_members_as_percent_of_their_mean_size": 6.3}}}, {"quantity": "the level 0/−1 with the passivant, in eV over the valence edge of Si", "methods_and_checks": ["Plane-wave PAW DFT, with waves that fade out about a cutoff of 510 eV and end at 561, the one k-point (¼, ¼, ¼) and 0.01 eV of Gaussian smearing. The meta-GGA r²SCAN and the screened hybrid HSE06 each relaxed all the atoms, at a fixed lattice. The learned potential PET-MAD proposed the forms. Each defect is in its lowest held charge, and a group such as OH is whole unless a note says otherwise. A layer's band edges are calculated apart, in the same functional on a k-mesh, and lined up by the potential at its inner atoms. They are the bulk material's, and lack a thin layer's confinement, though a monolayer's are those of the lone sheet. A crystal's have r²SCAN's shift from spin–orbit coupling, which nothing else has, and a glass's lie in the tails of its bands. Against 10 measured activation energies of H₂'s reaction with dangling bonds and of the H's loss, with zero-point terms, HSE06 was 0.35 eV off on average (16% of their size). That missed our marks, but beat predicting no change between like cases. The others' mean misses were: HISS 0.36 eV (17%), r²SCAN 0.39 eV (18%). At the Si and Ge of a channel, its barriers counted from H₂ in the gas were on average 0.33 eV too low (21%), and its energies to free an H atom 0.48 eV too high (18%). Some of the measured barriers count from H₂ dissolved in the oxide, which could move that first error by 0.1 eV (6%) either way. Those are all in Si, SiGe, SiC or SiO₂, and no other material's, passivant's or step's energy was checked. r²SCAN's anharmonic X–H stretches were on average 2.6% from 12 measured ones, some of them on free surfaces. That failed our check, as it did no better between like cases than predicting no change. Against 10 measured levels of dangling bonds at Si and SiC under SiO₂, HSE06 was 0.58 eV off on average (28% of the gap). That failed our check, as it did no better between like cases than predicting no change. On Si its +1/0 levels were on average 0.31 eV too low (28%), and its 0/−1 levels 0.13 eV too high (12%). On SiC those of a C adatom over a second-layer C, which may not be the measured centre, were 2.01 eV too high (62%). Against 46 measured levels of main-group defects in bulk crystals, placed in the middle of such stacks' channels, HSE06 gave a value for 43, and was 0.13 eV off on average (7% of the gap). That missed our marks, but beat predicting no change between like cases. Against 24 measured levels of transition metals placed likewise, HSE06 was 0.18 eV off on average (13% of the gap). That passed our check. Against 9 measured levels in insulators, which are less surely assigned, HSE06 gave a value for 7, and was 0.54 eV off on average (8% of the insulator's calculated gap), mostly too low. That missed our marks, but beat predicting no change between like cases. Against 36 measured valence offsets at insulators, HSE06 was 0.73 eV off on average (36% of their size), mostly too low. That missed our marks, but beat predicting no change between like cases. HSE06's isotropic hyperfine couplings were a median of 22% from 9 measured ones. That missed our marks, but beat predicting no change between like cases. For Si₃N₄ on Si(001), the HSE06 barrier for holes from Si into amorphous Si₃N₄, as a mean over its interfaces, is 0.43 eV (23%) under the median of 5 laboratories' measurements. For Si₃N₄ on Si(001), the HSE06 barrier for electrons from the valence edge of Si into amorphous Si₃N₄, as a mean over its interfaces, is 0.20 eV (6%) under one laboratory's measurement. At the nitride's K centre (a dangling bond on Si with three N behind it), HSE06 had the neutral's spin on that Si, as measured, at 6 of 6 sites, and the measured negative U at 2 of 6 sites (with no value at 1). The mean of its two levels was 1.22 eV too low (27% of the gap). This is no independent check. "], "members": [{"member": "at a depth of 0.7 Å (Si112, which was bonded to two N and two Si)", "note": "In HSE06 these two charges are never the lowest together. Bare: In HSE06 these atoms have left their sites in the clean stack, by up to 1.8 Å: in charge +1 and 0, Si110. The energies and levels of such a charge include that rearrangement. With the passivant: In HSE06 these atoms have left their sites in the clean stack, by up to 1.8 Å: in charge +2 and +1, Si110; in charge 0, −1 and −2, N219. The energies and levels of such a charge include that rearrangement.", "HSE06": 1.58, "HISS": 1.75, "TASK": 1.43, "r²SCAN": 1.26}, {"member": "at a depth of 9.3 Å (Si55, which was bonded to four Si)", "HSE06": 1.28, "HISS": 1.58, "TASK": 1.13, "r²SCAN": 0.95}], "agreement": {"margin": 0.05, "HISS against HSE06": {"on_each_member's_sign": {"agree": 2, "disagree": 0}, "on_each_pair's_order": {"agree": 1, "disagree": 0}, "mean_difference": 0.235, "mean_absolute_difference_as_percent_of_the_mean_size": 16.4, "mean_absolute_difference_in_changes_between_members_as_percent_of_their_mean_size": 43.3}, "TASK against HSE06": {"on_each_member's_sign": {"agree": 2, "disagree": 0}, "on_each_pair's_order": {"agree": 1, "disagree": 0}, "mean_difference": -0.15, "mean_absolute_difference_as_percent_of_the_mean_size": 10.5, "mean_absolute_difference_in_changes_between_members_as_percent_of_their_mean_size": 0.0}, "r²SCAN against HSE06": {"on_each_member's_sign": {"agree": 2, "disagree": 0}, "on_each_pair's_order": {"agree": 1, "disagree": 0}, "mean_difference": -0.325, "mean_absolute_difference_as_percent_of_the_mean_size": 22.7, "mean_absolute_difference_in_changes_between_members_as_percent_of_their_mean_size": 3.3}}}]}